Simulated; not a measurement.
{"formula": "AgNiF6", "space_group": "R-3", "property": "effective masses", "method": {"name": "r²SCAN+U without spin–orbit coupling or phonons, as the bare bands' conductivity masses, averaged over each edge's carriers at 300 K", "program": "The DFT code and BoltzTraP2 26.3.1", "known_error": "We have no test on magnets, whose masses depend strongly on the functional and the U."}, "notes": ["A carrier's mass is the harmonic mean over directions.", "The distance to the next band is the least at one k-point, among the states within 0.1 eV of the edge.", "A density-of-states mass is that of one band with both spins which would hold as many carriers.", "The moments are held in their order, which a real crystal may have lost at 300 K. Another order, even of nearly the same energy, can halve or double a heavy mass.", "Values are capped at 50 mₑ. A heavier mass is only rough, and the interpolation's noise can make it far too light.", "These masses can depend strongly on the U, and with the same U two codes differed by a quarter in one of our tests. Real carriers in such a crystal may hop as small polarons, which are left out.", "The remaining notes are on the crystal's structure and ground state.", "r²SCAN+U can choose the wrong magnetic order, or give one to a crystal that really has none."], "caution": "Some of these results are doubtful; see the notes after them.", "structure": {"cell": {"a": 4.978, "c": 13.707}, "sites": [["Ag", "3a", 0, 0, 0], ["Ni", "3b", 0, 0, 0.5], ["F", "18f", 0.0247, 0.3693, 0.2453]], "relaxed_in": "r²SCAN+U (U = 2.4 eV on Ni)", "starting_structure": "a calculated one from the Alexandria database"}, "values": {"electron_mass_mₑ": 2.5, "electron_masses_by_direction_mₑ": {"in the ab plane": 2.3, "along c": 3.2}, "electron_density_of_states_mass_mₑ": 7.4, "effective_density_of_conduction_states_at_300_K_per_cm3": 5e+20, "distance_to_the_next_conduction_band_of_its_spin_eV": 0.0, "distance_to_the_conduction_bottom_of_the_other_spin_eV": 0.0, "hole_mass_mₑ": 2.4, "hole_masses_by_direction_mₑ": {"in the ab plane": 1.6, "along c": "over 50"}, "hole_density_of_states_mass_mₑ": 4.7, "effective_density_of_valence_states_at_300_K_per_cm3": 2.5e+20, "distance_to_the_next_valence_band_of_its_spin_eV": 0.32, "distance_to_the_valence_top_of_the_other_spin_eV": 0.24}, "ground_state": {"method": "r²SCAN+U", "program": "dft", "energy_above_hull_meV_per_atom": 26, "magnetic_order": "ferrimagnetic", "kind_of_order_is_decided_in_this_method": false}, "notes_on_the_results": {"notes": ["Holes: 1.60 mₑ in the ab plane and 600 along c, with a harmonic mean of 2.40. Their density-of-states mass, that of one band with both spins which would hold as many carriers as all their valleys do, is 4.65 mₑ. At the edge's own wavevector, the next band of its spin lies 0.50 eV lower. Among the states within 0.1 eV of the edge, that vertical distance falls to about 0.32 eV. The other spin's edge lies about 0.24 eV lower.", "The gap of these bands, 0.45 eV, is well under HSE06's, 0.84, but HSE06 can overstate the gaps of such compounds, so either may be the nearer.", "The real crystal may be a metal, without these band edges.", "The magnetic cell is twice as large as the crystal's primitive cell. That folds the bands, so the next band can be the same one, brought from another wavevector.", "The remaining notes are on the crystal's structure and ground state.", "The magnetic order is undecided, since the states that were compared may fill their orbitals differently.", "In its magnetic order, a distortion shifts atoms by up to 0.06 Å, which is averaged out in the structure that is given.", "The crystal has moments on Ag, which has no U, and in our tests on such compounds the gap in r²SCAN+U was typically a third of HSE06's."]}, "run_times": {"this_property": ["r²SCAN+U single point with band energies, 5 runs (16 atoms, 224 k-points, spin-polarised): from 31 s (bands at 163 k-points) to 60 s (bands at 320 k-points) on 16 vCPUs (AMD EPYC), summing to 3.9 min.", "BoltzTraP2, band interpolation and Boltzmann transport (16 atoms, 10 bands, 677 irreducible k-points): 21 s on 4 vCPUs (AMD EPYC).", "Together these used 64 vCPU-minutes."]}}